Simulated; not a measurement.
{"molecule": "CH2FBr", "what": "The cross section and rate for the ionisation of bromofluoromethane by electrons, with its polarisability, in the gas", "formula": "CH2BrF", "about": "Each species is calculated as one molecule in vacuum, in its lowest form found. Molecules are chosen to fill series, and some have never been made.", "series": ["The ions of CFBrX2, in the gas", "The ions of CH2BrX, in the gas", "The ions of CH2FX, in the gas", "The ions of CHₙFBr, in the gas"], "method": {"structure": "The lowest form found of the neutral, a singlet, from starts that the learned potential OrbMol-v2 proposed. It was relaxed in ωB97X-D3(BJ), in PySCF.", "cross_section": "The binary-encounter-Bethe (BEB) model of Kim and Rudd (Phys. Rev. A 50, 3954), a formula with no fitted constant, on the binding and kinetic energies of Hartree–Fock orbitals from PySCF 2.15.1. Those are in def2-TZVP. The level with the largest share (94%) of the orbital that ωB97X-D3(BJ)'s ion lacks is moved to ωB97M-V's vertical ionisation energy, as is any that lies above that, and the others keep Hartree–Fock's energies, which are often too deep. The rates depend strongly on those levels, so they're rougher than the peak. It's the total over all the ions that a collision gives, but leaves out excitation followed by autoionisation. Orbitals of like energies are listed together. Atoms beyond Ne have that basis uncontracted, and SBKJC core potentials, after Huo and Kim (Chem. Phys. Lett. 319, 576). Ionisation from those cores is left out.", "on_G₀W₀'s_levels": "The same sum, on ωB97X-D3(BJ)'s orbitals in that basis, with their binding energies from PySCF's G₀W₀ (density-fitted, by analytic continuation), and with no level moved. Each estimates a band of the photoelectron spectrum, without spin–orbit coupling, though beyond about 20 eV a real band often breaks up into satellites. Levels that DFT puts deeper than 40 eV only keep DFT's energies, and are marked so. A level's make-up is Löwdin's, in the free atoms' orbitals.", "dipole_and_polarisability": "ωB97M-V without its VV10 term, in PySCF, with all electrons in x2c-TZVPPall and diffuse functions. The polarisability is the electronic part alone, from the dipole in small static fields."}, "checks_against_measurements": ["On 13 measured peak cross sections of main-group molecules (etchants, CO2 and halides of Si, Ga, Ge and Sn), BEB on Hartree–Fock's levels is off by a mean of 1.54 Å² (20.6%), and it misses the limits that were set beforehand (20% in values, 50% in their differences, and 85% of those with the right sign). Its mean signed error is -9.8%, and its largest is 3.71 Å². Its differences between related molecules are 38% off, and 10 of the 11 that are clearly not zero have the right sign. On those 13, BEB on G₀W₀'s levels is off by 22.7%, and misses the limits too. On 7 more (alcohols, oxides of nitrogen and C2H2), which are too few to judge, the two are off by 12.5% and 20.6%, or 16.1% and 19.5% with a rough value for SiMe4.", "The rates, and the cross sections away from the peak, aren't checked.", "On 240 measured photoelectron bands up to 20 eV, of 50 small closed-shell molecules with no metal (matched in order), G₀W₀ is off by a mean of 0.24 eV (1.6%) and at most 1.0 eV, which passes the limit of 3% that was set beforehand. On 58 measured first bands of closed shells, many with heavy atoms, G₀W₀ is off by a mean of 0.15 eV (1.3%) and at most 0.5 eV, which passes the limit of 3% that was set beforehand. Radicals' aren't checked.", "On 16 measured polarisabilities (of hydrides, halides, three metallocenes and OsO4), ωB97M-V is off by a mean of 0.31 Å³ (3.6%), which passes the limit of 6% that was set beforehand, as do its trends. Its mean signed error is -2.2%, and its largest is 0.93 Å³. Its differences between related molecules are 11% off, and 23 of the 23 that are clearly not zero have the right sign."], "vertical_ionisation_energy_eV": {"ωB97M-V": 10.84, "PBE0-D3(BJ)": 10.81, "r²SCAN-D4": 10.74, "B2GP-PLYP-D3(BJ)": 10.9, "CCSD(T)": 10.96}, "Hartree–Fock_orbitals_[binding_eV,kinetic_eV,electrons]": [[11.3, 20.1, 2, "moved to the ionisation energy"], [11.6, 19.9, 2], [13.8, 37.2, 2], [15.8, 56.7, 2], [18.8, 69.8, 2], [19.8, 65.6, 2], [20.3, 57.0, 2], [25.2, 42.7, 2], [29.6, 23.4, 2], [44.4, 100.0, 2], [309.8, 436.2, 2], [716.0, 1013.4, 2]], "BEB_cross_section_Å²": {"12 eV": 0.212, "15 eV": 1.05, "20 eV": 2.47, "30 eV": 4.66, "50 eV": 6.59, "70 eV": 7.06, "100 eV": 6.95, "200 eV": 5.62, "500 eV": 3.37, "1000 eV": 2.06}, "its_peak": {"eV": 78, "Å²": 7.08}, "BEB_rate_coefficient_for_Maxwellian_electrons_m³_per_s": {"kT = 2 eV": {"value": 1.5e-16, "with_the_methods'_highest_and_lowest_ionisation_energies": [1.4e-16, 1.5e-16]}, "kT = 3 eV": {"value": 1.3e-15, "with_the_methods'_highest_and_lowest_ionisation_energies": [1.3e-15, 1.3e-15]}, "kT = 5 eV": {"value": 8.9e-15, "with_the_methods'_highest_and_lowest_ionisation_energies": [8.7e-15, 9.1e-15]}, "kT = 10 eV": {"value": 4.7e-14, "with_the_methods'_highest_and_lowest_ionisation_energies": [4.7e-14, 4.8e-14]}}, "on_G₀W₀'s_levels": {"G₀W₀_levels_[binding_eV,kinetic_eV,electrons,make-up]": [[11.0, 21.1, 2, "92% Br 4p"], [11.2, 21.2, 2, "96% Br 4p"], [13.1, 49.8, 2, "39% Br 4p, 35% F 2p"], [14.3, 68.2, 2, "63% F 2p"], [16.9, 61.4, 2, "60% F 2p"], [18.2, 64.8, 2, "57% F 2p, 23% C 2p"], [18.3, 45.4, 2, "44% C 2p, 34% F 2p"], [22.6, 45.5, 2, "26% C 2s, 22% Br 4s"], [26.0, 22.0, 2, "63% Br 4s"], [38.4, 99.3, 2, "78% F 2s"], [283.4, 435.7, 2, "100% C 1s", "DFT's"], [674.2, 1012.8, 2, "100% F 1s", "DFT's"]], "BEB_cross_section_Å²": {"12 eV": 0.232, "15 eV": 1.12, "20 eV": 2.69, "30 eV": 5.1, "50 eV": 7.17, "70 eV": 7.67, "100 eV": 7.54, "200 eV": 6.1, "500 eV": 3.64, "1000 eV": 2.23}, "its_peak": {"eV": 78, "Å²": 7.7}, "BEB_rate_coefficient_for_Maxwellian_electrons_m³_per_s": {"kT = 2 eV": 1.6e-16, "kT = 3 eV": 1.4e-15, "kT = 5 eV": 9.6e-15, "kT = 10 eV": 5.1e-14}, "agreement": "Its first level, at 10.97 eV, is within 1% of ωB97M-V's vertical ionisation energy without its spin–orbit shift. Its peak is 9% above that on Hartree–Fock's levels, and its rate at kT = 3 eV is 7% above theirs."}, "in_ωB97M-V": {"dipole_moment_D": 1.73, "mean_polarisability_Å³": 5.62}, "atoms_in_ωB97X-D3(BJ)_Å": "C 0.000 0.000 0.000; H -0.100 -0.768 -0.764; H -0.950 0.465 0.254; F 0.553 -0.544 1.120; Br 1.146 1.378 -0.714", "run_times": ["ωB97X-D3(BJ) relaxations of a neutral species, with its vibrations, and its single points in four functionals and with spin–orbit coupling, and its ions at that structure, its Hartree–Fock orbitals and its dipole in small fields, in PySCF (5 atoms): 111 s on 4 vCPUs (AMD EPYC).", "ωB97X-D3(BJ) single points of a neutral and its cation, with the neutral's Hartree–Fock orbitals and G0W0 levels, in PySCF (5 atoms): 35 s on 4 vCPUs (Intel Xeon)."]}